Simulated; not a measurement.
{"formula": "NbFeSb", "space_group": "F-43m", "property": "orbital make-up of the electronic states", "method": {"name": "r²SCAN, with Löwdin's projections of the states", "program": "our DFT code", "known_error": "In our tests on 61 crystals, our DFT code and VASP agreed within 0.05 eV on a centre and 1 point on a share nine times in ten, but another choice of orbitals often changes a share by 10 to 60% of itself, and typically moves a centre by 0.1 eV, or by 0.3 for an early metal's d and 0.7 for a metal's p."}, "notes": ["Our DFT code projects the states on free atoms' orbitals, made orthogonal by Löwdin's method, and our own script averages over energy, so counts and shares are approximate.", "A shell's centre is the mean energy of the middle 80% of its filled states, over all its element's atoms, and its marks are the means around their 10% and 90% points. Its count includes its share of the bonds, so a formally empty shell has one too.", "Energies are from the valence-band top, and states are counted down to −12 eV, or −17 for Nb 4d, Sb 5s and Sb 5p. A shell may have gaps between its marks, so its centre is a mean and needn't be a level. Weight in a distant band can pull a mark far out, and the centre too.", "The shares of the highest filled and the lowest empty state are means over any states that are degenerate with them. Those within 0.3 eV can differ, since a flatter band nearby can outweigh that state.", "The rest of the states lies in shells that aren't named, such as most elements' outer s, or in no orbital, as between the atoms. Most metals' empty p shells aren't projected on, so their neighbours' counts and shares take in part of that weight.", "These states are calculated without spin–orbit coupling, which would split Sb 5p."], "caution": "The crystal's structure or ground state is in some doubt; see the notes after the results.", "structure": {"cell": {"a": 5.925}, "sites": [["Nb", "4a", 0, 0, 0], ["Fe", "4c", 0.25, 0.25, 0.25], ["Sb", "4b", 0.5, 0.5, 0.5]], "relaxed_in": "r²SCAN", "starting_structure": "a calculated one from the Materials Project"}, "values": {"filled_shells": {"Nb 4d": {"electrons_per_atom": 4.3, "centre_eV": -2.2, "lower_mark_eV": -5.6, "upper_mark_eV": -0.8}, "Fe 3d": {"electrons_per_atom": 7.1, "centre_eV": -1.32, "lower_mark_eV": -3.2, "upper_mark_eV": -0.5}, "Sb 5s": {"electrons_per_atom": 1.4, "centre_eV": -10.24, "lower_mark_eV": -11.0, "upper_mark_eV": -7.9}, "Sb 5p": {"electrons_per_atom": 3.5, "centre_eV": -3.79, "lower_mark_eV": -5.4, "upper_mark_eV": -1.3}}, "shares_within_0.3_eV_of_the_valence_band_top_percent": {"Fe 3d": 71, "Nb 4d": 15, "Sb 5p": 7, "the rest": 7}, "shares_within_0.3_eV_of_the_conduction_band_bottom_percent": {"Nb 4d": 90, "Fe 3d": 5, "Sb 5p": 3, "the rest": 2}, "shares_of_the_highest_filled_state_percent": {"Fe 3d": 73, "Nb 4d": 14, "Sb 5p": 6, "the rest": 8}, "shares_of_the_lowest_empty_state_percent": {"Nb 4d": 98, "the rest": 2}}, "ground_state": {"method": "r²SCAN", "program": "our DFT code", "energy_above_hull_meV_per_atom": 0, "magnetic_order": "none"}, "notes_on_the_results": {"notes": ["The remaining notes are on the crystal's structure and ground state.", "Without spin–orbit coupling, a narrow gap in r²SCAN of a compound of Sb, Te, Hg or Tl can be too wide as well as too narrow."]}, "run_times": {"this_property": ["Our DFT code, r²SCAN single point with density of states (3 atoms, 9×9×9 k-mesh, 16×16×16 k-mesh for the density of states): 14 s on 4 vCPUs (Intel Xeon)."]}}